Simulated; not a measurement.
{"formula": "SrCrF5", "space_group": "P2_1/c", "property": "refractive index and optical absorption", "method": {"name": "r²SCAN+U by independent particles, moved to HSE06's gap, without excitons, local fields, phonons or spin–orbit coupling", "program": "dft", "known_error": "We have no test on magnets, and in our tests on 54 other crystals with direct gaps over 1.2 eV, it missed the refractive index measured below the gap by 3% on average."}, "notes": ["In a magnet one shift for all transitions is crude, and those within an ion's own shell, which colour many such crystals, are missing.", "The onsets share the error of HSE06's gap. In our tests on 44 magnetic insulators of 3d metals, HSE06 missed the measured gap, mostly an edge of absorption, by 0.7 eV on average, and was usually too wide.", "Coordinates of k are in the reciprocal axes of the conventional cell.", "The remaining notes are on the crystal's structure and ground state.", "In our tests on five chlorides and bromides, the gap in r²SCAN with a U was up to 1.5 eV too narrow. We have tested no fluoride, whose gap may be several eV too narrow.", "r²SCAN+U can choose the wrong magnetic order, or give one to a crystal that really has none."], "caution": "Some of these results are doubtful; see the notes after them.", "structure": {"cell": {"a": 5.626, "b": 10.537, "c": 7.706, "beta": 109.51}, "sites": [["Sr", "4e", 0.0322, 0.0206, 0.2569], ["Cr", "4e", 0.3887, 0.2464, 0.5978], ["F", "4e", 0.1074, 0.1301, 0.5544], ["F", "4e", 0.155, 0.1159, 0.0079], ["F", "4e", 0.3394, 0.6443, 0.3624], ["F", "4e", 0.3619, 0.2096, 0.3406], ["F", "4e", 0.4003, 0.6071, 0.8177]], "relaxed_in": "r²SCAN+U (U = 1 eV on Cr)", "starting_structure": "a guess, made by putting other elements into a known structure and scaling its cell"}, "values": {"refractive_index_at_long_wavelengths": 1.46, "electronic_permittivity": 2.14, "refractive_index_at_589_nm": 1.47, "refractive_index_at_589_nm_by_polarisation": {"along c": 1.46, "perpendicular to the bc plane": 1.48, "along b": 1.48}, "birefringence_at_long_wavelengths": 0.023, "birefringence_at_589_nm": 0.024, "abbe_number": 73, "onset_of_direct_absorption_at_1_per_μm_eV": 5.45, "onset_above_band_gap_eV": 0.32, "onset_of_direct_absorption_at_10_per_μm_eV": 6.99, "direct_absorption_at_589_nm_per_μm": 0, "efficiency_of_an_ideal_solar_cell_0.5_μm_thick_by_direct_absorption_percent": 0.0}, "ground_state": {"method": "r²SCAN+U", "program": "dft", "energy_above_hull_meV_per_atom": 26, "magnetic_order": "antiferromagnetic", "kind_of_order_is_decided_in_this_method": false}, "notes_on_the_results": {"notes": ["Every transition is moved up by 1.80 eV, which makes the least direct gap 5.14 eV, as in HSE06. That is also its band gap.", "The transition across r²SCAN+U's least direct gap, at the zone-boundary point k = (0.5, 0, 0), is forbidden or nearly so: its Kane energy 2|p|²/m is under 0.01 eV. No transition at that point up to 3.0 eV higher has a mean Kane energy of 1 eV.", "Direct absorption that is under 1 per μm, but can still matter in a thick piece, begins at the least direct gap of 5.14 eV.", "Some polarisation reaches 1 per μm at 5.43 eV, but from 5.71 to 6.92 eV none does, and only at 7.83 eV do they all. The first polarisation lies along c and the last along b, 90° apart. In between, the strongest absorption falls back to 0.00 per μm, at 6.00 eV.", "Up to 12 eV, the mean ε₂, smoothed by 0.1 eV, has peaks of 0.17 at 7.0 eV, 1.8 at 9.1 eV, 2.7 at 9.8 eV and 2.0 at 11.1 eV.", "A weaker band lies below the main absorption, and the onset at 1 per μm may be either's.", "The remaining notes are on the crystal's structure and ground state.", "The crystal lies 26 meV per atom above another structure of this formula, one built by analogy with a form of BaCrF₅, in space group P2_12_12_1.", "The magnetic order is undecided, since the lowest states are too close to rank with confidence.", "The gap depends on the order: in r²SCAN+U and on the same k-points, another state, with a net moment of 1.5 μB per formula unit, has a gap that is 0.43 eV narrower."]}, "run_times": {"this_property": ["HSE06 single point with band energies (28 atoms, 12 k-points, bands at 6 k-points, spin-polarised): 79 s on 16 vCPUs (Intel Xeon).", "r²SCAN+U single point with independent-particle optics (28 atoms, 90 k-points, 248 bands, k·p interpolation between the k-points, spin-polarised): 4.0 min on 16 vCPUs (Intel Xeon).", "r²SCAN+U single point with independent-particle optics (28 atoms, 90 k-points, 1 k-point for the optics, 86 empty bands, spin-polarised): 2.3 min on 16 vCPUs (Intel Xeon).", "Together these used 2.1 vCPU-hours."]}}